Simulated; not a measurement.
{"formula": "Ba4SrS5", "space_group": "Immm", "property": "refractive index and optical absorption", "method": {"name": "r²SCAN+rVV10 by independent particles, moved to HSE06's gap, without excitons, local fields, phonons or spin–orbit coupling", "program": "dft", "known_error": "In our tests on 54 crystals with direct gaps over 1.2 eV, it missed the refractive index measured below the gap by 3% on average, while Abbe numbers were about a quarter too high, and absorption near the edge was often only half the measured."}, "notes": ["The onsets share the error of HSE06's gap. In our tests on 150 semiconductors to which it gave 1 to 4 eV, HSE06 missed the measured gap by 0.3 eV on average, and was up to about 1 eV too narrow in ionic ones.", "Coordinates of k are in the reciprocal axes of the conventional cell.", "The remaining notes are on the crystal's structure and ground state.", "The gap in r²SCAN+rVV10 is typically 20 to 30% too narrow, by our tests."], "structure": {"cell": {"a": 4.46, "b": 6.33, "c": 22.366}, "sites": [["Ba", "4i", 0, 0, 0.1976], ["Ba", "4i", 0, 0, 0.4012], ["Sr", "2a", 0, 0, 0], ["S", "2d", 0.5, 0, 0.5], ["S", "4j", 0.5, 0, 0.094], ["S", "4j", 0.5, 0, 0.2988]], "relaxed_in": "r²SCAN+rVV10", "starting_structure": "a calculated one from the Alexandria database"}, "values": {"refractive_index_at_long_wavelengths": 2.1, "electronic_permittivity": 4.4, "refractive_index_at_589_nm": 2.19, "birefringence_at_long_wavelengths": 0.001, "birefringence_at_589_nm": 0.002, "abbe_number": 15, "onset_of_direct_absorption_at_1_per_μm_eV": 3.29, "onset_above_band_gap_eV": 0.14, "onset_of_direct_absorption_at_10_per_μm_eV": 3.6, "direct_absorption_at_589_nm_per_μm": 0, "efficiency_of_an_ideal_solar_cell_0.5_μm_thick_by_direct_absorption_percent": 2.3}, "ground_state": {"method": "r²SCAN+rVV10", "program": "dft", "energy_above_hull_meV_per_atom": 12, "magnetic_order": "none"}, "notes_on_the_results": {"notes": ["Every transition is moved up by 0.62 eV, which makes the least direct gap 3.23 eV, as in HSE06. The band gap in HSE06 is 3.15 eV, and without phonons nothing is absorbed between the two.", "The transition across r²SCAN+rVV10's least direct gap, at the zone-boundary point k = (0, 0, 1), is forbidden or nearly so: its Kane energy 2|p|²/m is under 0.01 eV. The first transition at that point whose mean Kane energy is 1 eV or more lies 0.09 eV higher.", "The polarisations' onsets lie close together: their spread, from where one reaches 1 per μm to where all do, is 0.02 eV.", "Up to 10 eV, the mean ε₂, smoothed, has a peak of 7.0 at 8.0 eV.", "Sunlight (AM1.5G) offers 1.2 mA/cm² above the band gap of 3.15 eV, of which a film 500 nm thick on a mirror, with no reflection at its front, absorbs 0.9 by direct transitions. With only the radiative loss of a perfect absorber with that gap, a film's efficiency would be 2.3%."]}, "run_times": {"this_property": ["HSE06 single point with band energies (10 atoms, 25 k-points, bands at 5 k-points): 17 s on 16 vCPUs (AMD EPYC).", "r²SCAN+rVV10 single point with independent-particle optics, 2 runs (10 atoms, 64 k-points): 33 s (1 k-point for the optics, 49 empty bands) and 5.2 min (81 empty bands) on 4 vCPUs (AMD EPYC).", "Together these used 27 vCPU-minutes."]}}